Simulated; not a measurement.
{"formula": "RbCoNpN3", "space_group": "P-1", "property": "refractive index and optical absorption", "method": {"name": "r²SCAN by independent particles, moved to HSE06's gap, without excitons, local fields, phonons or spin–orbit coupling", "program": "dft", "known_error": "We have no test on magnets, and in our tests on 54 other crystals with direct gaps over 1.2 eV, it missed the refractive index measured below the gap by 3% on average."}, "notes": ["Spin–orbit coupling, which is left out, splits a partly filled f shell, and may change the gap and this spectrum markedly.", "HSE06 can open a false gap in a magnetic chalcogenide, pnictide or intermetallic compound of V, Cr, Fe, Co or Ni that is really a metal, or make a real gap far too wide: in one of our tests three times the measured one.", "The onsets share the error of HSE06's gap. We have no test on such magnets, and in our tests on four magnetic dioxides of actinides HSE06 missed the measured gap by 0.3 eV on average.", "The remaining notes are on the crystal's structure and ground state.", "A partly filled 5f shell has several states in r²SCAN, and a calculation can end in one that is up to 0.1 eV per atom above the lowest, with another gap and another ranking of the magnetic orders. An order of the 5f electrons can distort a crystal far more here than it really does: in our tests it strained a cubic one by 3.5%.", "The ground state's moments on neptunium are the spins alone, without the orbital moments that spin–orbit coupling brings. The real moments on neptunium, and their order, may be quite different, or they may vanish.", "r²SCAN puts the filled 5f levels of neptunium too high and the empty ones too low, so the real gap may be much wider than r²SCAN's.", "r²SCAN can choose the wrong magnetic order, or give one to a crystal that really has none.", "r²SCAN puts the magnetic metals Cr, Fe and Co too low in energy beside many of their compounds, so this crystal's energy above the hull may be too high."], "caution": "Some of these results are doubtful; see the notes after them.", "values": {"refractive_index_at_long_wavelengths": 3.54, "electronic_permittivity": 12.5, "refractive_index_at_589_nm": 2.77, "refractive_index_at_589_nm_by_polarisation": {"at 57° from c": 2.63, "at 35° from b": 2.2, "at 32° from a": 3.61}, "birefringence_at_long_wavelengths": 2.466, "birefringence_at_589_nm": 1.414, "abbe_number": null, "onset_of_direct_absorption_at_1_per_μm_eV": 1.04, "onset_above_band_gap_eV": 0.05, "onset_of_direct_absorption_at_10_per_μm_eV": 1.04, "direct_absorption_at_589_nm_per_μm": 27, "efficiency_of_an_ideal_solar_cell_0.5_μm_thick_by_direct_absorption_percent": 29.7}, "structure": {"cell": {"a": 3.468, "b": 7.887, "c": 8.205, "alpha": 72.43, "beta": 89.39, "gamma": 87.16}, "sites": [["Rb", "2i", 0.2347, 0.2035, 0.2663], ["Co", "2i", 0.2418, 0.0727, 0.9034], ["Np", "2i", 0.2671, 0.6669, 0.3433], ["N", "2i", 0.1959, 0.1647, 0.6584], ["N", "2i", 0.2683, 0.8489, 0.0596], ["N", "2i", 0.2868, 0.5121, 0.6371]], "relaxed_in": "r²SCAN", "starting_structure": "a calculated one from the Alexandria database"}, "ground_state": {"method": "r²SCAN", "program": "dft", "energy_above_hull_meV_per_atom": 42, "magnetic_order": "antiferromagnetic"}, "notes_on_the_results": {"notes": ["Every transition is moved up by 0.87 eV, which makes the least direct gap 1.04 eV, as in HSE06. The band gap in HSE06 is 0.99 eV, and without phonons nothing is absorbed between the two.", "The transition across r²SCAN's least direct gap is weak: its Kane energy 2|p|²/m is 0.19 eV, as a mean over polarisations. No transition at that point up to 3.0 eV higher has a mean Kane energy of 1 eV. But absorption is strong just above that gap, so the transition across the least direct gap doesn't describe the edge.", "Some polarisation reaches 1 per μm at 1.04 eV, and at 1.88 eV all of them do, a spread of 0.84 eV. The first polarisation lies at 6° from a and the last at 33° from b, 89° apart.", "Up to 8 eV, the mean ε₂, smoothed by 0.1 eV, has peaks of 9.5 at 1.6 eV and 5.6 at 3.2 eV.", "Light of 589 nm lies above the direct gap, so the index there is the real part of a complex one, which we haven't tested and which can change fast with the wavelength. The mean index doesn't rise from 656 nm to 486, where it is 2.80 and 2.17, so it has no Abbe number.", "Sunlight (AM1.5G) offers 48.9 mA/cm² above the band gap of 0.99 eV, of which a film 500 nm thick on a mirror, with no reflection at its front, absorbs 46.3. With only the radiative loss of a perfect absorber with that gap, a film's efficiency would be 29.7%. That is as uncertain as the absorption near the edge.", "The shift exceeds the gap that it corrects, so the strength of the absorption near the edge is uncertain. Where that absorption is strong, the index is uncertain too, even at long wavelengths. In a magnet one shift for all transitions is crude, and those within an ion's own shell, which colour many such crystals, are missing. With Np, spin–orbit coupling could lower the edge by anything from almost nothing to about 1.2 eV, and no value from this spectrum is corrected for that. If p, d or f levels of Np form a band edge, spin–orbit coupling mixes them, which can brighten a weak or forbidden transition, though not one that parity forbids, and can shrink the spread between polarisations. r²SCAN misplaces the f levels of Np, so the transitions from or to them are unreliable.", "The remaining notes are on the crystal's structure and ground state.", "The crystal's relaxation began in space group P2_1/m with 12 atoms in the primitive cell, and didn't keep that symmetry.", "Against the structure on which the magnetic orders were first compared, the lowest one's relaxation strains the crystal by up to 2.8% and shifts atoms by up to 0.19 Å."]}, "run_times": {"this_property": ["HSE06 single point with band energies, 2 runs (24 atoms, 3×3×3 k-mesh, bands at 7 k-points, spin-polarised): 25 min to 2.6 h each on 32 vCPUs (Intel Xeon).", "PBEsol+U single point, 2 runs (24 atoms, 8 k-points, spin-polarised): 53 to 91 s each on 4 vCPUs (Intel Xeon).", "PBEsol+U search for the lowest filling of the orbitals (24 atoms, 8 k-points, spin-polarised, light settings): 9.3 min on 4 vCPUs (Intel Xeon).", "HSE06 single point with band energies, with its SCF unconverged (24 atoms, 3×3×3 k-mesh, bands at 7 k-points, spin-polarised): 5.1 min on 32 vCPUs (Intel Xeon).", "r²SCAN single point with independent-particle optics, 2 runs (24 atoms, 240 k-points, spin-polarised): 6.3 min (1 k-point for the optics, 97 empty bands) and 2.6 h (153 empty bands, k·p interpolation between the k-points) on 16 vCPUs (Intel Xeon).", "Together these used 144 vCPU-hours."]}}